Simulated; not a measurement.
{"material": "Zr₂Cu on ZnSe(001)", "family": "metallic compounds on III–V and II–VI semiconductors", "design": {"semiconductor": "ZnSe", "face": "(001)", "contact": "Zr2Cu"}, "name": "Zr₂Cu on ZnSe(001)", "semiconductor": "ZnSe", "semiconductor_face": "(001)", "contact": "Zr2Cu", "contact_structure": "relaxed from COD 1524981", "contact_space_group": "I4/mmm", "spin": "none, so any magnetic order is left out", "terminating_element": null, "segregated_element": null, "method": "Periodic cells of alternating semiconductor and contact, each with two interfaces and its own orientation of the contact, which takes the strain. The learned potential PET-MAD chose each cell's endings and arrangement. Our DFT code then relaxed all but the semiconductor's middle in r²SCAN (PAW, 480 eV). A barrier joins r²SCAN's Fermi level to the bulk's HSE06 band edges through the electrostatic potential in that middle, with spin–orbit coupling in the valence edge. It and the interface energy are means of the cell's two interfaces. The interface energy is against the bulk semiconductor and the strained contact, whose strain energy is the learned potential's, at the chemical potentials given, which are in the middle of any range that is left free, and against the pure element for any added atoms. That with no reservoir has each cell at the potentials that favour it least, of those that the two crystals allow. A relaxation has settled once its forces are under 0.12 eV/Å and the next step promises under 0.03 eV, or once they are under 0.35 eV/Å and two steps have gained under 0.03 eV.", "check_against_measurements": {"summary": "This method failed its comparison with measurements on such contacts. Against 47 published barriers of cleanly laid contacts on III–V crystals, nearly all pure metals and two on an antimony-covered face, it was 0.30 eV off (root mean square), and 0.19 eV too low on average. The difference between two contacts on one crystal was 0.22 eV off, which is worse than the 0.17 eV of predicting none, though the difference between two semiconductors under one metal did beat that. These compounds, the ordered alloys and interface energies are unchecked. So these values are this method's, and aren't known to be a real contact's.", "properties": {}}, "notes": ["every interface is clean and at 0 K; the search lets the outer 3 to 4 Å of each crystal mix, which for a reactive metal can take up most or all of the contact, as that may be only 11 Å thick", "the search is short and can miss the lowest arrangement, and the barriers have no image lowering or band bending", "the k-mesh is shifted to leave out the zone's centre, so states at a band's very edge aren't sampled; a negative barrier means that the Fermi level lies in the band, and its size is rough", "VASP supplied the band edges' small steps from the k-mesh to the true extrema, and the spin–orbit shift", "the comparison with measurements above has no II–VI crystal; in a separate one, electron barriers on ZnS, ZnTe and CdTe were nearly 0.4 eV too low"], "caution": "Some of these results are doubtful; see the notes after them.", "electron_barrier_eV": 0.71, "hole_barrier_eV": 1.58, "hse06_band_gap_eV": 2.29, "interface_energy_J_per_m2": -0.46, "interface_energy_with_no_reservoir_J_per_m2": 0.47, "values_are": "means over the cells", "cells_without_a_result": 0, "barrier_standard_error_eV": 0.14, "barrier_standard_error_is": "from the 0.14 eV by which such a contact's cells usually scatter", "chemical_potentials_against_the_elements_eV": {"Zn": -0.85, "Se": -0.85, "Zr": -0.1, "Cu": -0.2}, "cells": [{"contact_face": "(001)", "contact_strains_percent": [-1.6, -1.6], "area_angstrom2": 80.3, "formula": "Cu16Se47Zn38Zr48", "electron_barrier_eV": 0.71, "hole_barrier_eV": 1.58, "interface_energy_J_per_m2": -0.46, "k_mesh": [4, 4, 1], "largest_force_eV_per_angstrom": 0.109, "relaxation_settled": true, "thickest_mixed_layer_angstrom": 0.0, "contact_atoms": 64, "contact_atoms_over_3.6_angstrom_from_the_semiconductors": 46, "structure_from_the_learned_potential": {"lattice_angstrom": [[4.007, 8.015, 0.0], [-8.015, 4.007, 0.0], [-5.019, -2.014, 40.759]], "species": ["Zr", "Zr", "Zr", "Zr", "Zr", "Zr", "Zr", "Zr", "Zr", "Zr", "Zr", "Zr", "Zr", "Zr", "Zr", "Zr", "Se", "Se", "Se", "Se", "Se", "Se", "Zn", "Zn", "Zn", "Zn", "Se", "Se", "Se", "Se", "Se", "Zn", "Zn", "Zn", "Zn", "Zn", "Se", "Se", "Se", "Se", "Se", "Zn", "Zn", "Zn", "Zn", "Zn", "Se", "Se", "Se", "Se", "Se", "Zn", "Zn", "Zn", "Zn", "Zn", "Se", "Se", "Se", "Se", "Se", "Zn", "Zn", "Zn", "Zn", "Zn", "Se", "Se", "Se", "Se", "Se", "Zn", "Zn", "Zn", "Zn", "Zn", "Se", "Se", "Se", "Se", "Se", "Zn", "Zn", "Zn", "Zn", "Zn", "Se", "Se", "Se", "Se", "Se", "Zn", "Zn", "Zn", "Zn", "Se", "Se", "Se", "Se", "Se", "Se", "Zr", "Zr", "Zr", "Zr", "Zr", "Zr", "Zr", "Zr", "Zr", "Zr", "Zr", "Zr", "Zr", "Zr", "Zr", "Zr", "Cu", "Cu", "Cu", "Cu", "Cu", "Cu", "Cu", "Cu", "Zr", "Zr", "Zr", "Zr", "Zr", "Zr", "Zr", "Zr", "Zr", "Zr", "Zr", "Zr", "Zr", "Zr", "Zr", "Zr", "Cu", "Cu", "Cu", "Cu", "Cu", "Cu", "Cu", "Cu"], "cartesian_positions_angstrom": [[-2.919, 5.086, -15.859], [-1.005, 8.953, -15.84], [-6.009, 4.022, -15.931], [-1.998, 2.026, -15.78], [0.99, 3.11, -15.837], [2.938, 6.959, -15.864], [-0.002, 6.024, -15.752], [-4.001, 8.041, -15.524], [-3.979, 3.06, -13.795], [-0.024, 0.978, -13.796], [-5.097, 5.906, -13.632], [-2.911, 10.163, -13.616], [-1.03, 3.938, -13.444], [1.037, 8.115, -13.464], [-1.836, 6.96, -13.338], [1.847, 5.102, -13.346], [-4.005, 8.033, -12.434], [-3.207, 4.854, -11.891], [0.882, 2.596, -11.862], [-0.867, 9.443, -11.863], [-4.813, 11.209, -11.889], [-0.0, 6.016, -11.508], [-1.63, 9.946, -9.652], [-1.928, 5.793, -9.815], [1.926, 6.236, -9.813], [-6.355, 6.084, -9.657], [-2.03, 7.889, -8.51], [1.944, 8.223, -8.564], [-1.944, 3.805, -8.567], [-6.007, 4.008, -8.519], [2.032, 4.135, -8.513], [0.072, 7.985, -7.07], [-3.86, 4.021, -7.106], [3.863, 8.004, -7.108], [-0.068, 4.037, -7.073], [-4.008, 8.017, -7.04], [-0.018, 10.028, -5.691], [-4.011, 6.003, -5.684], [-4.003, 10.029, -5.683], [0.018, 1.996, -5.692], [0.0, 6.01, -5.651], [2.004, 6.011, -4.25], [-2.004, 2.004, -4.25], [-2.004, 6.011, -4.25], [-2.004, 10.018, -4.25], [-6.011, 6.011, -4.25], [2.004, 8.014, -2.834], [-2.004, 4.007, -2.834], [-2.004, 8.014, -2.834], [-6.011, 4.007, -2.834], [-6.011, 8.014, -2.834], [-4.007, 8.014, -1.417], [0.0, 0.0, -1.417], [0.0, 4.007, -1.417], [0.0, 8.014, -1.417], [-4.007, 4.007, -1.417], [-4.007, 10.018, 0.0], [0.0, 2.004, 0.0], [0.0, 6.011, 0.0], [0.0, 10.018, 0.0], [-4.007, 6.011, 0.0], [-2.004, 6.011, 1.417], [-2.004, 10.018, 1.417], [-6.011, 6.011, 1.417], [2.004, 6.011, 1.417], [-2.004, 2.004, 1.417], [-2.004, 8.014, 2.834], [-6.011, 4.007, 2.834], [-6.011, 8.014, 2.834], [2.004, 8.014, 2.834], [-2.004, 4.007, 2.834], [0.0, 4.007, 4.25], [0.0, 8.014, 4.25], [-4.007, 4.007, 4.25], [-4.007, 8.014, 4.25], [0.0, 0.0, 4.25], [0.004, 6.028, 5.692], [0.002, 10.013, 5.682], [-4.008, 6.011, 5.649], [-4.02, 10.021, 5.683], [-0.011, 1.985, 5.692], [-2.008, 10.016, 7.042], [-2.037, 5.94, 7.073], [2.013, 5.865, 7.106], [-2.021, 2.153, 7.105], [-5.98, 6.082, 7.07], [-2.136, 8.039, 8.514], [1.999, 8.014, 8.516], [-1.805, 4.067, 8.57], [1.797, 3.948, 8.564], [-5.892, 3.98, 8.508], [-0.078, 7.644, 9.652], [-4.235, 7.937, 9.824], [-3.796, 4.082, 9.818], [-3.94, 12.378, 9.648], [-4.018, 6.005, 11.509], [-5.204, 9.208, 11.894], [-7.449, 5.137, 11.854], [-0.589, 6.875, 11.859], [-2.854, 2.801, 11.888], [-2.025, 10.018, 12.439], [-3.097, 7.849, 13.342], [-4.948, 4.162, 13.351], [-6.113, 7.033, 13.458], [-1.936, 4.976, 13.452], [-4.148, 11.11, 13.62], [0.102, 8.917, 13.618], [1.024, 5.978, 13.813], [-1.061, 2.03, 13.79], [-2.024, 10.013, 15.531], [-4.026, 6.006, 15.762], [-4.95, 8.934, 15.869], [-1.116, 7.012, 15.842], [-0.023, 3.994, 15.788], [1.988, 8.02, 15.93], [-6.961, 5.011, 15.843], [-3.084, 3.076, 15.864], [-1.954, 4.976, 17.59], [-0.98, 2.102, 17.52], [-6.099, 7.034, 17.587], [-5.115, 3.86, 17.541], [-0.21, 9.105, 17.484], [0.94, 5.92, 17.429], [-3.829, 10.936, 17.485], [-2.939, 8.161, 17.601], [-0.004, 4.027, 19.314], [-7.03, 4.987, 19.297], [-4.032, 5.992, 19.218], [-3.042, 2.991, 19.296], [1.981, 7.998, 19.234], [-5.042, 9.05, 19.27], [-2.009, 10.037, 19.371], [-0.976, 7.014, 19.273], [-2.01, 5.023, 21.462], [-1.023, 1.991, 21.424], [-6.015, 7.03, 21.462], [-5.011, 4.03, 21.56], [0.015, 8.98, 21.499], [0.997, 6.02, 21.527], [-4.063, 11.025, 21.499], [-3.031, 7.993, 21.415], [-3.983, 6.103, 23.198], [-2.871, 2.935, 23.194], [-0.096, 3.832, 23.238], [-7.164, 5.104, 23.196], [-2.052, 9.938, 23.13], [-1.123, 7.06, 23.272], [2.079, 8.214, 23.315], [-4.92, 8.966, 23.28]]}, "structure_relaxed_in_r2scan": {"lattice_angstrom": [[4.007, 8.015, 0.0], [-8.015, 4.007, 0.0], [-5.029, -2.003, 40.809]], "species": ["Zr", "Zr", "Zr", "Zr", "Zr", "Zr", "Zr", "Zr", "Zr", "Zr", "Zr", "Zr", "Zr", "Zr", "Zr", "Zr", "Se", "Se", "Se", "Se", "Se", "Se", "Zn", "Zn", "Zn", "Zn", "Se", "Se", "Se", "Se", "Se", "Zn", "Zn", "Zn", "Zn", "Zn", "Se", "Se", "Se", "Se", "Se", "Zn", "Zn", "Zn", "Zn", "Zn", "Se", "Se", "Se", "Se", "Se", "Zn", "Zn", "Zn", "Zn", "Zn", "Se", "Se", "Se", "Se", "Se", "Zn", "Zn", "Zn", "Zn", "Zn", "Se", "Se", "Se", "Se", "Se", "Zn", "Zn", "Zn", "Zn", "Zn", "Se", "Se", "Se", "Se", "Se", "Zn", "Zn", "Zn", "Zn", "Zn", "Se", "Se", "Se", "Se", "Se", "Zn", "Zn", "Zn", "Zn", "Se", "Se", "Se", "Se", "Se", "Se", "Zr", "Zr", "Zr", "Zr", "Zr", "Zr", "Zr", "Zr", "Zr", "Zr", "Zr", "Zr", "Zr", "Zr", "Zr", "Zr", "Cu", "Cu", "Cu", "Cu", "Cu", "Cu", "Cu", "Cu", "Zr", "Zr", "Zr", "Zr", "Zr", "Zr", "Zr", "Zr", "Zr", "Zr", "Zr", "Zr", "Zr", "Zr", "Zr", "Zr", "Cu", "Cu", "Cu", "Cu", "Cu", "Cu", "Cu", "Cu"], "cartesian_positions_angstrom": [[-2.926, 5.077, -15.838], [-0.997, 8.97, -15.819], [-6.004, 4.021, -15.971], [-1.987, 2.033, -15.839], [1.0, 3.091, -15.816], [2.958, 6.963, -15.842], [0.003, 6.017, -15.729], [-3.991, 8.04, -15.528], [-3.986, 3.049, -13.809], [-0.004, 0.988, -13.809], [-5.096, 5.869, -13.627], [-2.895, 10.199, -13.6], [-1.048, 3.912, -13.487], [1.07, 8.141, -13.516], [-1.82, 6.97, -13.353], [1.843, 5.091, -13.36], [-3.998, 8.031, -12.439], [-3.189, 4.849, -11.849], [0.901, 2.618, -11.843], [-0.868, 9.424, -11.84], [-4.817, 11.218, -11.845], [0.006, 6.017, -11.502], [-1.624, 9.952, -9.662], [-1.918, 5.779, -9.828], [1.926, 6.254, -9.83], [-6.367, 6.082, -9.666], [-2.021, 7.884, -8.501], [1.947, 8.232, -8.535], [-1.942, 3.798, -8.539], [-6.006, 4.01, -8.5], [2.028, 4.147, -8.505], [0.069, 7.989, -7.067], [-3.86, 4.024, -7.1], [3.868, 8.002, -7.101], [-0.062, 4.036, -7.07], [-4.005, 8.018, -7.047], [-0.017, 10.026, -5.669], [-4.011, 6.006, -5.665], [-4.003, 10.027, -5.665], [0.017, 2.0, -5.67], [0.0, 6.012, -5.638], [2.004, 6.011, -4.25], [-2.004, 2.004, -4.25], [-2.004, 6.011, -4.25], [-2.004, 10.018, -4.25], [-6.011, 6.011, -4.25], [2.004, 8.014, -2.834], [-2.004, 4.007, -2.834], [-2.004, 8.014, -2.834], [-6.011, 4.007, -2.834], [-6.011, 8.014, -2.834], [-4.007, 8.014, -1.417], [0.0, 0.0, -1.417], [0.0, 4.007, -1.417], [0.0, 8.014, -1.417], [-4.007, 4.007, -1.417], [-4.007, 10.018, 0.0], [0.0, 2.004, 0.0], [0.0, 6.011, 0.0], [0.0, 10.018, 0.0], [-4.007, 6.011, 0.0], [-2.004, 6.011, 1.417], [-2.004, 10.018, 1.417], [-6.011, 6.011, 1.417], [2.004, 6.011, 1.417], [-2.004, 2.004, 1.417], [-2.004, 8.014, 2.834], [-6.011, 4.007, 2.834], [-6.011, 8.014, 2.834], [2.004, 8.014, 2.834], [-2.004, 4.007, 2.834], [0.0, 4.007, 4.25], [0.0, 8.014, 4.25], [-4.007, 4.007, 4.25], [-4.007, 8.014, 4.25], [0.0, 0.0, 4.25], [0.002, 6.028, 5.669], [0.003, 10.014, 5.665], [-4.009, 6.011, 5.638], [-4.016, 10.022, 5.665], [-0.01, 1.987, 5.669], [-2.007, 10.017, 7.047], [-2.034, 5.947, 7.071], [2.014, 5.868, 7.099], [-2.022, 2.151, 7.1], [-5.987, 6.079, 7.067], [-2.145, 8.037, 8.506], [1.996, 8.016, 8.498], [-1.797, 4.068, 8.54], [1.786, 3.95, 8.536], [-5.882, 3.987, 8.499], [-0.074, 7.646, 9.664], [-4.252, 7.936, 9.832], [-3.78, 4.091, 9.826], [-3.946, 12.39, 9.656], [-4.025, 6.011, 11.5], [-5.209, 9.207, 11.846], [-7.423, 5.127, 11.833], [-0.62, 6.892, 11.838], [-2.847, 2.819, 11.842], [-2.021, 10.02, 12.426], [-3.084, 7.844, 13.344], [-4.964, 4.179, 13.358], [-6.138, 7.068, 13.496], [-1.913, 4.954, 13.499], [-4.185, 11.118, 13.604], [0.14, 8.916, 13.606], [1.01, 5.998, 13.81], [-1.049, 2.017, 13.791], [-2.025, 10.012, 15.519], [-4.025, 6.016, 15.72], [-4.962, 8.955, 15.83], [-1.089, 7.015, 15.809], [-0.024, 3.998, 15.829], [1.991, 8.025, 15.956], [-6.971, 5.014, 15.806], [-3.076, 3.066, 15.828], [-1.986, 4.986, 17.57], [-0.996, 2.078, 17.52], [-6.067, 7.031, 17.565], [-5.094, 3.887, 17.535], [-0.18, 9.108, 17.477], [0.96, 5.94, 17.434], [-3.854, 10.947, 17.48], [-2.955, 8.142, 17.601], [-0.011, 4.02, 19.328], [-7.042, 5.004, 19.306], [-4.029, 6.004, 19.232], [-3.025, 2.99, 19.316], [1.986, 8.016, 19.281], [-5.049, 9.058, 19.278], [-2.009, 10.043, 19.353], [-0.97, 7.021, 19.268], [-2.004, 5.042, 21.476], [-1.019, 2.003, 21.478], [-6.013, 7.048, 21.487], [-5.013, 4.038, 21.565], [0.001, 8.981, 21.52], [0.989, 6.024, 21.511], [-4.064, 11.02, 21.512], [-3.028, 8.005, 21.43], [-3.994, 6.073, 23.263], [-2.9, 2.958, 23.226], [-0.083, 3.874, 23.278], [-7.135, 5.09, 23.229], [-2.041, 9.984, 23.169], [-1.102, 7.04, 23.315], [2.072, 8.195, 23.359], [-4.947, 8.987, 23.315]]}}], "notes_on_the_results": {"notes": ["in cell 1 the two interfaces together are rich in the semiconductor's anions, as the search could choose among a face's endings and add atoms; a real contact with fewer to draw on could have another barrier", "a negative interface energy may mean that the two crystals gain by reacting, or may come from where a free chemical potential was put in its range. The barrier is that of the arrangements found, and another search could give a different one", "the search could add or remove atoms at the chemical potentials given, as if from a reservoir, and the interface energy includes what that gained; had the two crystals been their only source, with pure elements left over, the same cells would give 0.47 J/m², or less if those elements reacted in turn", "the calculated gap is 0.2 to 0.4 eV narrower than the measured one"]}, "run_times": ["structure search with the learned potential PET-MAD (149 atoms): 719 s on 16 vCPUs (AMD EPYC).", "r²SCAN relaxation in our DFT code (149 atoms): 262 s on 16 vCPUs (AMD EPYC).", "r²SCAN single point in our DFT code (149 atoms): 1,346 s on 60 vCPUs (Intel Xeon)."]}